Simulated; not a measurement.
{"formula": "CaSc2ZrO6", "space_group": "R3", "property": "spin–orbit splittings at the band edges", "method": {"name": "r²SCAN with spin–orbit coupling", "program": "dft", "known_error": "In our tests on 11 semiconductors with no atom heavier than tellurium, r²SCAN's split-off energies were typically 5% under the measured ones (in Carrier and Wei, arXiv:cond-mat/0403409), while its gaps are usually too narrow, and its spin splittings have had only one test against measurement (Sakano et al., arXiv:1205.3005)."}, "notes": ["The bands, and so the gap, were made self-consistent with spin–orbit coupling, with no atom moved.", "Coordinates of k are in the reciprocal axes of the conventional cell.", "The remaining notes are on the crystal's structure and ground state.", "The gap in r²SCAN is typically 20 to 30% too narrow, by our tests."], "values": {"r²SCAN_gap_without_the_coupling_eV": 4.91, "r²SCAN_gap_with_the_coupling_eV": 4.9, "valence_top_at": "zone-boundary point k = (0.5, 0, 0.5)", "conduction_bottom_at": "near k = (0.61, −0.25, 0.05)", "valence_spin_splitting_meV": 0, "valence_spin_splitting_coefficient_α_eV_Å": "under 0.05", "conduction_spin_splitting_meV": 16}, "structure": {"cell": {"a": 5.476, "c": 14.448}, "sites": [["Ca", "3a", 0, 0, 0], ["Sc", "3a", 0, 0, 0.2203], ["Sc", "3a", 0, 0, 0.7224], ["Zr", "3a", 0, 0, 0.5124], ["O", "9b", 0.0236, 0.3503, 0.7896], ["O", "9b", 0.0767, 0.7132, 0.2839]], "relaxed_in": "r²SCAN", "starting_structure": "a calculated one from the Alexandria database"}, "ground_state": {"method": "r²SCAN", "program": "dft", "energy_above_hull_meV_per_atom": 41, "magnetic_order": "none"}, "notes_on_the_results": {"notes": ["Without the coupling, neither edge is a threefold level that lies clear of the other bands, so no split-off energy is given.", "Spins at the valence edge: the band's two branches lie within 1 meV of each other. Near the zone-boundary point k = (0.5, 0, 0.5) they have no splitting that is linear in k, or one with a coefficient under 0.05 eV Å. The fit gives about 0.025, which is too small to be resolved here.", "Spins at the conduction edge: the band's two branches lie 16 meV apart. The edge is a valley away from the k-points at which time reversal makes them meet, so it has no linear coefficient. Of such points the band comes nearest to the edge at the zone-boundary point k = (0.5, 0, 0.5), 68 meV higher, near which its branches part by 2αk, with α of 0.13 eV Å roughly along [2 −2 −1] and next to nothing across it."]}, "run_times": {"this_property": ["r²SCAN+SOC single point with band energies (10 atoms, 98 k-points, with a search for the band edges over many further k-points): 10 s on 16 vCPUs (AMD EPYC)."]}}